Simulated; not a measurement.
{"formula": "PrMn7O12", "space_group": "C2/m", "property": "plasma frequency and Fermi velocity", "method": {"name": "r²SCAN+U (U = 1.7 eV on Mn)", "program": "Our DFT code and BoltzTraP2 26.3.1", "known_error": "In our tests on 28 metals, its plasma frequencies missed the measured ones by 13% in the median and were mostly too high, most of all in the magnets Fe and FeSn, at 1.7 and 2.6 times the measured."}, "notes": ["BoltzTraP2 interpolated the bands from 2112 irreducible k-points. The sums over the Fermi surface are at 300 K, without spin–orbit coupling. The plasma frequency is Drude's, unscreened. All electrons are taken to have one mean free path λ, which isn't calculated. Correlations that make electrons heavier are left out.", "These figures depend on the U, and this method can leave a real Mott insulator metallic.", "These are the figures of the magnetic order that is given, and can change much with that order.", "The remaining notes are on the crystal's structure and ground state.", "The crystal's structure is within 0.1 Å of space group Im-3.", "Pr is calculated as trivalent, with its 4f electrons held in the core, so their moment and levels are left out. Its PAW file is pslibrary's, regenerated with an added f projector that was set by agreement with VASP.", "r²SCAN+U can choose the wrong magnetic order, or give one to a crystal that really has none."], "caution": "The crystal's structure or ground state is in some doubt; see the notes after the results.", "values": {"plasma_frequency_eV": 2.22, "rms_fermi_velocity_1e5_m_per_s": 3.74, "resistivity_times_mean_free_path_1e-16_ohm_m2": 40.7, "lowest_plasma_frequency_eV": 1.9, "highest_plasma_frequency_eV": 2.44, "resistivity_times_mean_free_path_along_best_axis_1e-16_ohm_m2": 34.2, "resistivity_times_mean_free_path_along_worst_axis_1e-16_ohm_m2": 57.3, "spin_polarisation_of_current_percent": 100}, "structure": {"cell": {"a": 10.568, "b": 7.463, "c": 7.473, "beta": 134.81}, "sites": [["Pr", "2a", 0, 0, 0], ["Mn", "2b", 0, 0.5, 0], ["Mn", "2c", 0, 0, 0.5], ["Mn", "2d", 0, 0.5, 0.5], ["Mn", "4e", 0.25, 0.25, 0], ["Mn", "4f", 0.25, 0.25, 0.5], ["O", "4i", 0.1732, 0, 0.8662], ["O", "4i", 0.1765, 0, 0.4851], ["O", "8j", 0.0057, 0.3083, 0.8308], ["O", "8j", 0.1917, 0.3247, 0.6922]], "relaxed_in": "r²SCAN+U (U = 1.7 eV on Mn)", "starting_structure": "a calculated one from the Materials Project"}, "ground_state": {"method": "r²SCAN+U", "program": "our DFT code", "energy_above_hull_meV_per_atom": 12, "magnetic_order_without_4f_moments": "ferromagnetic", "kind_of_order_is_decided_in_this_method": false}, "notes_on_the_results": {"notes": ["The plasma frequency is 2.44 eV along b, 2.29 at 14° from the normal to the ab plane and 1.90 at 14° from a, with a root mean square of 2.22.", "The resistivity times λ is 34.2 × 10⁻¹⁶ Ω m² along b, 37.0 at 8° from the normal to the ab plane and 57.3 at 8° from a, with a harmonic mean of 40.7.", "The mean plasma frequency is 2.22 eV for the majority spin and 0.00 eV for the minority spin, which add in squares. In these sums the two spins have 0.14 and 0.00 states per eV and atom. With one relaxation time, the current's spin polarisation is 100%, in favour of the majority spin.", "The remaining notes are on the crystal's structure and ground state.", "The crystal comes out as a metal with its U, which suits insulators: a U favours moments, and an order of charges or orbitals that would open a gap can be missed."]}, "run_times": {"this_property": ["Our DFT code, r²SCAN+U single point with band energies, 13 runs (20 atoms, 500 k-points, spin-polarised): from 57 s (bands at 320 k-points) to 98 s (bands at 372 k-points) on 16 vCPUs (AMD EPYC), summing to 16 min.", "BoltzTraP2, band interpolation and Boltzmann transport, 4 runs (20 atoms, 7 bands): from 3 s (100 irreducible k-points) to 15 s (2,112 irreducible k-points) on 4 vCPUs, summing to 25 s.", "Together these used 4.2 vCPU-hours."]}}